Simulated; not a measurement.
{"formula": "Cs2B6H6", "space_group": "Fm-3m", "property": "lattice thermal conductivity", "of": {"temperature_K": 300}, "method": {"name": "the phonons' Boltzmann equation with three-phonon, four-phonon and isotope scattering, and wave-like tunnelling between branches, on forces from r²SCAN", "program": "The DFT code, phono3py 4.13 and FourPhonon 1.3, with our own scripts for the force constants", "known_error": "In our tests near 300 K, some in PBEsol, crystals that were too anharmonic for this method or had imaginary modes came out at 0.3 to 4 times the measured value."}, "notes": ["Wavevectors q are in the reciprocal axes of the conventional cell.", "The remaining notes are on the crystal's structure and ground state.", "The gap in r²SCAN is typically 20 to 30% too narrow, by our tests."], "caution": "Some of these results are doubtful; see the notes after them.", "structure": {"cell": {"a": 9.575}, "sites": [["Cs", "8c", 0.25, 0.25, 0.25], ["B", "24e", 0.1273, 0, 0], ["H", "24e", 0.2531, 0, 0]], "relaxed_in": "r²SCAN", "starting_structure": "a measured one from the Crystallography Open Database"}, "values": {"conductivity_W_per_m_K": null}, "ground_state": {"method": "r²SCAN", "program": "dft", "energy_above_hull_meV_per_atom": 28, "magnetic_order": "none"}, "notes_on_the_results": {"notes": ["The conductivity isn't settled, since the calculation gives its phonons a mean width of 31.8% of their frequencies, counting none as over 100%, which is too wide for the method, whose limit is 8%. That width may be the method's error, since the crystal has stiff bonds, with phonons up to 2549 cm⁻¹, and where such bonds swing, as in a molecular ion, this method can overstate four-phonon scattering. Without four-phonon scattering, whose calculated rates are unsure once they are so high, the mean width would be 2.3%. The fitted force constants give no imaginary phonon.", "The solution itself came to 3.30 W/(m K), as a mean over directions. That and the figures below may be far off, and count as no values. In our tests, crystals that were too anharmonic mostly came out at 0.4 to 0.9 times their measured conductivities, but CuI at 4 times. The force constants were fitted to the forces in 44 randomly displaced supercells, with Born charges found by perturbation theory with r²SCAN.", "The heat capacity is 1.26 MJ/(m³ K). In displacements as large as classical thermal motion's, the cubic forces are 18% of the harmonic ones. The strongest bonds set that figure, which says little of a loosely held atom. Over all the modes, most of which carry little heat, the phonons' widths are on average 31.8% of their frequencies, and would be 2.3% without four-phonon scattering. Four-phonon collisions make 39% of the scattering of those that carry the heat.", "Half of the heat is carried by phonons below 35 cm⁻¹, and nine tenths below 45, in a spectrum that reaches 2549 and whose widest gap runs from 1072 to 2500. Half is carried by free paths of over 40 nm, in modes that hold 2.2% of the heat capacity. Half is carried by phonons that are faster than 1.3 km/s, and half by those that live longer than 27 ps. These medians follow whichever modes still carry the heat, so more scattering can raise them.", "By frequency, 11% of the heat is carried below 10 cm⁻¹, and from there, in steps of 5 cm⁻¹, the shares are 7, 10, 9, 4, 15, 22, 14 and 4%, with 5% above 50. By branch, counted from the lowest at each wavevector, the first 6 carry 39, 36, 22, 0, 1 and 2%, and the other 36 together 1%.", "These are the 8 modes with the largest shares of the heat on this mesh of 729 wavevectors, each with its number of equivalent wavevectors, its frequency, speed and lifetime, and their joint share: branch 1 at q = (1/9, 1/9, 1/9), ×8, 9 cm⁻¹, 1.4 km/s, 160 ps, 5.4%; branch 2 at q = (1/9, 1/9, 1/9), ×8, 9 cm⁻¹, 1.4 km/s, 160 ps, 5.4%; branch 3 at q = (1/3, 1/9, 1/9), ×24, 35 cm⁻¹, 2.5 km/s, 17 ps, 4.4%; branch 3 at q = (2/9, 0, 0), ×6, 21 cm⁻¹, 2.7 km/s, 46 ps, 4.3%; branch 1 at q = (2/9, 2/9, 0), ×12, 14 cm⁻¹, 1.3 km/s, 120 ps, 4.2%; branch 3 at q = (1/9, 1/9, 1/9), ×8, 19 cm⁻¹, 2.8 km/s, 27 ps, 4.1%; branch 2 at q = (5/9, 1/3, 1/9), ×48, 35 cm⁻¹, 1.5 km/s, 24 ps, 3.6%; branch 1 at q = (7/9, 1/3, 1/9), ×48, 39 cm⁻¹, 1.2 km/s, 36 ps, 3.6%. The modes nearest Γ also stand for the longer waves that the mesh misses, so their shares, and those of the lowest frequencies, depend on the mesh. The four-phonon rates are sampled at random, so the lifetime and share of a mode that is scattered mostly that way can be far off.", "It would be 60% higher without four-phonon scattering, the same with one isotope of each element, and 2% lower by relaxation times, which treat every collision as resisting the flow. Tunnelling between modes gives 37% of it, or 1.2 W/(m K), which is left out of the shares of the heat above. Our own correction for the longest sound waves, which phono3py's mesh samples poorly, gives 7% of the conductivity. In grains of 100 nm, whose walls scatter every phonon, it is 2.58 W/(m K), or 78% as much. That includes 1.2 W/(m K) of tunnelling, which was calculated again with the walls' scattering added to the modes' widths. Of the heat in those grains, tunnelling aside, half is carried below 35 cm⁻¹ and nine tenths below 46, and the lowest three branches carry 95%. Tunnelling isn't calculated again for the mean values without four-phonon scattering and with one isotope of each element, but is held at 1.2 W/(m K).", "By the fitted force constants, the lowest optical mode at Γ is 58 cm⁻¹, with 100% of its kinetic energy on Cs; and the lowest mode of the waves that double the cell, at L, is 31 cm⁻¹, moving the atoms mostly across the wavevector, with 82% of its kinetic energy on Cs and 17% on B. Under 40 cm⁻¹ the fit can be off by tens of cm⁻¹, and can hide a weak instability. A mode can be low because its atoms are heavy, so these shares needn't show which atom is held most loosely.", "At 300 K its phonons are strongly damped. Heat then also shifts their frequencies, which is left out, and can change the value by a third or more. The widths and the four-phonon share may be too high, and the conductivity too low, since the crystal has stiff bonds, with phonons up to 2549 cm⁻¹, and where such bonds swing, as in a molecular ion, this method can overstate four-phonon scattering. Hydrogen's zero-point motion is large, and its effect on the force constants is left out. In our test, r²SCAN gave LiH 1.5 times its measured conductivity, and NaH 3 times a pressed pellet's.", "A separate calculation of its harmonic spectrum, by frozen waves, found no imaginary mode at its own wavevectors."]}, "run_times": {"this_property": ["Drawing of randomly displaced supercells: 1 s on 4 vCPUs (AMD EPYC).", "r²SCAN single point, 44 runs: from 6 s (42 atoms, 12 k-points) to 13 s (42 atoms, 32 k-points) on 16 vCPUs (AMD EPYC), summing to 6.2 min.", "r²SCAN single point, 4 runs (42 atoms, 9 k-points): 12 to 13 s each on 4 vCPUs (AMD EPYC), summing to 49 s.", "r²SCAN DFPT permittivity and Born charges with their ground state (14 atoms, 4×4×4 k-mesh, further k-points of its own for the field's response): 6 s on 16 vCPUs (AMD EPYC).", "phono3py and FourPhonon, phonon Boltzmann transport with three-phonon scattering and randomly sampled four-phonon processes, after a fit of force constants to given forces (14 atoms, 729 three-phonon q-points): 81 s on 16 vCPUs (Intel Xeon).", "Together these used 2.1 vCPU-hours."]}}